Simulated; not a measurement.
{"series": "Crystals of M(C7H13N2)2(NMe2)2 (C7H13N2 is CN=C(C)C=C(C)[N-]C; NMe2 is C[N-]C)", "what_changes": "the metal M, or the crystal's form", "about": "These values are gathered from the members' own records, and the series may have further members that aren't given here. A pair of members is compared in the methods that have both. The methods disagree on it if two put it in opposite orders, each by more than any stated margin, and it's otherwise too close to tell if one is within that margin. Signs are counted likewise. A percentage is null where the mean size is within the margin. Agreement between methods doesn't show that they're right.", "quantities": [{"quantity": "the static energy of sublimation, in kJ/mol", "methods_and_checks": ["Plane-wave PAW DFT in VASP 6.6.1, at 520 eV, without spin–orbit coupling. rev-vdW-DF2 relaxed the crystal, with its cell and in its starting symmetry unless a mode at Γ proved clearly unstable, and the free molecule. r²SCAN-D4, r²SCAN+rVV10 and, in all but the dearest crystals, PBE0-D4 are single points on those structures. The compound is taken to stay this crystal and to evaporate whole: melting, other crystal forms, the loss of a ligand and decomposition weren't calculated, so a value doesn't show that it can be sublimed. In a check against measurements, rev-vdW-DF2 met our marks for enthalpies and temperatures, but missed our mark for changes between like compounds. They're mostly halides, carbonyls, cyclopentadienyls and β-diketonates, with no amide or alkoxide. Some vibrations, single points and gases' shapes were redone after its first scores. On 69 measured crystals the enthalpy's mean error was 13% in rev-vdW-DF2, 13% in r²SCAN-D4, 19% in r²SCAN+rVV10 and 11% in PBE0-D4, with biases of +8%, +3%, +17% and +3%. Part of that is the measurements', as two of one compound differ by 13% on average, in the 39 that have several. In rev-vdW-DF2 the change between 92 like pairs was off by 14 kJ/mol (81% of its mean size), with the right sign in 40 of the 53 changes of 10 kJ/mol or more. On 29, the kelvins at which a measured pressure is reached were off by 8%, 12%, 8% and 12%, in that order of methods, and the pressures by a mean 1.0, 1.6, 1.0 and 1.7 powers of ten. For the 16 metal-organics, hypothetical packings included, log10 of the calculated pressure over the measured one averaged +1.2, +1.9, +0.1 and +2.4, and 9 M(acac)3's entropies of sublimation were 12 to 20% too high, which r²SCAN+rVV10's high enthalpies offset. Hypothetical packings were off by 24% in 25 enthalpies and 15% in 6 temperatures, in rev-vdW-DF2. The worst temperature, ZrBr4's, was off by -44%."], "members": [{"member": "Zr(C7H13N2)2(NMe2)2 in P2_1/c, COD 4312381", "rev-vdW-DF2": 136.8, "r²SCAN-D4": 121.5, "r²SCAN+rVV10": 143.9, "PBE0-D4": 110.5}, {"member": "Hf(C7H13N2)2(NMe2)2 in P2_1/c, hypothetical, packed as its analogue in COD 4312381", "rev-vdW-DF2": 136.9, "r²SCAN-D4": 120.9, "r²SCAN+rVV10": 143.7, "PBE0-D4": 110.4}], "agreement": {"margin": 2.0, "all methods": {"on_each_member's_sign": {"agree": 2, "disagree": 0}, "on_each_pair's_order": {"agree": 0, "disagree": 0, "too_close_to_tell": 1}}, "r²SCAN-D4 against rev-vdW-DF2": {"on_each_member's_sign": {"agree": 2, "disagree": 0}, "on_each_pair's_order": {"agree": 0, "disagree": 0, "too_close_to_tell": 1}, "mean_difference": -15.7, "mean_absolute_difference_as_percent_of_the_mean_size": 11.4, "mean_absolute_difference_in_changes_between_members_as_percent_of_their_mean_size": null}, "r²SCAN+rVV10 against rev-vdW-DF2": {"on_each_member's_sign": {"agree": 2, "disagree": 0}, "on_each_pair's_order": {"agree": 0, "disagree": 0, "too_close_to_tell": 1}, "mean_difference": 6.95, "mean_absolute_difference_as_percent_of_the_mean_size": 5.1, "mean_absolute_difference_in_changes_between_members_as_percent_of_their_mean_size": null}, "PBE0-D4 against rev-vdW-DF2": {"on_each_member's_sign": {"agree": 2, "disagree": 0}, "on_each_pair's_order": {"agree": 0, "disagree": 0, "too_close_to_tell": 1}, "mean_difference": -26.4, "mean_absolute_difference_as_percent_of_the_mean_size": 19.3, "mean_absolute_difference_in_changes_between_members_as_percent_of_their_mean_size": null}}}]}